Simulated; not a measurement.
{"formula": "Pd2PtAg5", "space_group": "Pbam", "property": "electric field gradients and quadrupole couplings", "method": {"name": "r²SCAN", "program": "our DFT code", "known_error": "These runs use's own PAW data, which differ from the ground state's."}, "notes": ["The gradients are for atoms at rest. Vzz is the tensor's principal value of largest size. A coupling is the size of eQVzz/h, for the isotope's tabulated quadrupole moment Q (Stone, IAEA, INDC(NDS)-0833, 2021). A site's number counts its element's sites in the structure's order.", "Spin–orbit coupling is left out, which can move the gradients at and beside Pt. In our tests it moved some heavy elements' by next to nothing, and Bi's in Bi₂Se₃ by over half.", "We haven't compared a gradient at Pt with measurement, so the known error doesn't cover it."], "caution": "Some of these results are doubtful; see the notes after them.", "structure": {"cell": {"a": 5.673, "b": 11.345, "c": 4.055}, "sites": [["Pd", "4g", 0.2492, 0.1234, 0], ["Pt", "2b", 0, 0, 0.5], ["Ag", "2d", 0, 0.5, 0.5], ["Ag", "4g", 0.2523, 0.3756, 0], ["Ag", "4h", -0.0035, 0.7518, 0.5]], "relaxed_in": "r²SCAN", "starting_structure": "a calculated one from the Alexandria database"}, "values": {"sites": {"Pd": {"Vzz_1e21_V_per_m2": 1.29, "asymmetry": 0.38, "isotope": "105Pd", "quadrupole_coupling_size_MHz": 20.6, "highest_NQR_line_MHz": 6.03}, "Pt": {"Vzz_1e21_V_per_m2": 4.76, "asymmetry": 0.41, "Vzz_axis": "at 40° to its shortest bond (to Ag)"}, "Ag1": {"Vzz_1e21_V_per_m2": -3.37, "asymmetry": 0.55}, "Ag2": {"Vzz_1e21_V_per_m2": -1.95, "asymmetry": 0.3}, "Ag3": {"Vzz_1e21_V_per_m2": 2.6, "asymmetry": 0.69}}}, "ground_state": {"method": "r²SCAN", "program": "our DFT code", "energy_above_hull_meV_per_atom": 26, "magnetic_order": "none"}, "notes_on_the_results": {"notes": ["By Löwdin's projections in our DFT code, Pt's d orbitals hold 9.27 electrons, and dxy + dx²−y² − (dxz + dyz)/2 − dz² is −0.02, with z along the axis of Vzz. These counts move charge from anions to cations, so they compare only between sites with like neighbours, and to about 0.03 electron. A positive imbalance makes Vzz more positive, but uneven p orbitals, which aren't counted, often outweigh it.", "The gradient at Pd and Pt is what is left of large parts that cancel. In our repeats of gradients over 0.3 × 10²¹ V/m² that passed our other checks, our DFT code's and VASP's sizes differed by over a quarter at 3 of 36 sites of Pd.", "At Pd, Ag1, Ag2 and Ag3, a coarser mesh of k-points may change the gradient by up to a quarter, or by 0.04 × 10²¹ V/m² where it is small."]}, "run_times": {"this_property": ["Our DFT code, r²SCAN single point with electric field gradients (16 atoms, 704 k-points): 98 s on 4 vCPUs (Intel Xeon).", "Our DFT code, r²SCAN single point with electric field gradients on a coarser k-mesh as a check (16 atoms, 324 k-points): 50 s on 4 vCPUs (Intel Xeon).", "Our DFT code, r²SCAN single point (16 atoms, 324 k-points): 12 s on 16 vCPUs (AMD EPYC).", "Together these used 13 vCPU-minutes."]}}